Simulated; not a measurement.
{"formula": "EuCu2", "space_group": "Imma", "property": "relaxed structure and formation energy", "method": {"name": "r²SCAN", "program": "dft", "known_error": "On alloys and other crystals with few anions or none in our tests, it missed measured formation enthalpies by 0.05 eV per atom and volumes by 1.5% on average. Its competing phases and elements may have used one too. Put on one zero, their energies agreed within 0.13 meV per atom in nine of ten, but about one magnetic run in fifty ended in another state."}, "notes": ["A learned potential took the relaxation's first steps, and DFT finished it. No distortion of lower symmetry was looked for, except any that an order of spins or orbitals brings, so the crystal may be unstable against one.", "The hull is built from a list of measured and predicted phases of these elements, in the same method. Most of those were relaxed by a learned potential and then loosely by DFT, which in a few left the potential's cell as it was.", "In our tests the cohesive energies of 22 transition metals missed by 0.4 eV per atom on average, and a compound carries its elements' errors in proportion.", "The states at the Fermi level are averaged over about 0.1 eV.", "The formation energy is relative to distorted bcc Eu (antiferromagnetic in r²SCAN) and fcc Cu.", "r²SCAN puts Eu's filled 4f levels too high, which narrows the gap of a compound of divalent Eu or closes it, and its volume can be 5% too small.", "r²SCAN can choose the wrong magnetic order in a metal."], "structure": {"cell": {"a": 4.38, "b": 7.109, "c": 7.352}, "sites": [["Eu", "4e", 0, 0.25, 0.0485], ["Cu", "8h", 0, 0.0634, 0.6634]], "relaxed_in": "r²SCAN", "before_relaxation": {"source": "a calculated one from the Materials Project", "space_group": "Imma", "cell": {"a": 4.356, "b": 7.156, "c": 7.398}, "sites": [["Eu", "4e", 0, 0.25, 0.0465], ["Cu", "8h", 0, 0.0609, 0.6639]]}}, "values": {"formation_energy_eV_per_atom": -0.111, "energy_above_hull_meV_per_atom": 2, "cohesive_energy_eV_per_atom": 3.43, "band_gap_eV": 0.0, "states_at_fermi_level_per_eV_per_atom": 0.52, "unenhanced_sommerfeld_coefficient_mJ_per_K2_per_mol_of_atoms": 1.23, "density_g_per_cm3": 8.1, "volume_Å3_per_atom": 19.08, "magnetic_order": "ferromagnetic", "kind_of_order_is_decided_in_this_method": true, "net_moment_μB_per_formula_unit": 7.12, "dimensions_of_bonding": 3, "is_polar": false, "nearest_neighbours_Å": {"Cu–Cu": 2.53, "Eu–Cu": 3.0}, "neighbours": {"Eu": "12 Cu at 3.00 to 3.24 Å and 4 Eu (2 at 3.63 and 2 at 3.68 Å)", "Cu": "4 Cu (2 at 2.53, 1 at 2.57 and 1 at 2.65 Å) and 6 Eu at 3.00 to 3.24 Å"}, "lowest_mixture_of_other_formulas": [{"formula": "EuCu5", "space_group": "P6/mmm", "share_of_atoms": 0.5, "formation_energy_eV_per_atom": -0.108, "structure_is_from": "the Materials Project"}, {"formula": "EuCu", "space_group": "Pnma", "share_of_atoms": 0.5, "formation_energy_eV_per_atom": -0.117, "structure_is_from": "the Materials Project"}], "energy_above_that_mixture_meV_per_atom": 2}, "measured": ["The measured hyperfine field of its Eu atoms is 18.9 ± 0.8 T, at liquid-helium temperature, by Mössbauer spectroscopy (Wickman et al., Journal of Applied Physics, 1966)."], "notes_on_the_results": {"notes": ["Another structure of this formula, one built by analogy with a form of LaCu₂, in space group P6/mmm, is level with the crystal, and its volume is about 7% larger.", "The relaxed crystal is itself among the listed phases, one from the Materials Project, and the Materials Project or the COD lists a sample in its space group."]}, "run_times": {"relaxation_and_ground_state": ["r²SCAN single point, 5 runs (6 atoms, spin-polarised): from 12 s (96 k-points) to 39 s (768 k-points) on 4 vCPUs (AMD EPYC), summing to 2.0 min.", "r²SCAN single point, 11 runs (spin-polarised): from 12 s (12 atoms, 192 k-points, light settings) to 82 s (24 atoms, 144 k-points, light settings) on 16 vCPUs (AMD EPYC), summing to 5.2 min.", "r²SCAN relaxation, 3 runs (spin-polarised): from 17 s (6 atoms, 360 k-points, 6 steps) to 1.9 min (24 atoms, 192 k-points, 5 steps) on 16 vCPUs (AMD EPYC), summing to 2.9 min.", "r²SCAN single point with band energies (6 atoms, 768 k-points, bands at 317 k-points, spin-polarised): 25 s on 16 vCPUs (AMD EPYC).", "Together these used 2.4 vCPU-hours."]}}